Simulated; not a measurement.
{"formula": "Rb3NpPu2S6", "space_group": "C2/m", "property": "electric field gradients and quadrupole couplings", "method": {"name": "r²SCAN+rVV10", "program": "dft", "known_error": "In our tests on 74 crystals, none a known magnet or with a U, 83 quadrupole couplings lay typically 10% from the measured ones, but small ones can be far off, and in four salts with nearly degenerate d orbitals Fe's Mössbauer splittings were mostly 1.6 to 3 times too large."}, "notes": ["The gradients are for atoms at rest. Vzz is the tensor's principal value of largest size. A coupling is the size of eQVzz/h, for the isotope's tabulated quadrupole moment Q (Stone, IAEA, INDC(NDS)-0833, 2021). A site's number counts its element's sites in the structure's order.", "Spin–orbit coupling is left out, which can move the gradients at and beside Np and Pu. In our tests it moved some heavy elements' by next to nothing, and Bi's in Bi₂Se₃ by over half.", "The gradients are those of the magnetic state, whose order, uneven filling of the orbitals or slight distortion can give a site a gradient or an asymmetry that the structure's symmetry forbids. Where it makes a site's atoms differ, the largest is given. An NQR line leaves out the hyperfine field of that order, which would split it.", "The remaining notes are on the crystal's structure and ground state.", "A partly filled 5f shell has several states in r²SCAN, and a calculation can end in one that is up to 0.1 eV per atom above the lowest, with another gap and another ranking of the magnetic orders.", "The ground state's moments on neptunium and plutonium are the spins alone, without the orbital moments that spin–orbit coupling brings. The real moments on neptunium and plutonium, and their order, may be quite different, or they may vanish.", "r²SCAN puts the filled 5f levels of neptunium and plutonium too high and the empty ones too low, so the real gap may be much wider than r²SCAN's.", "r²SCAN+rVV10 can choose the wrong magnetic order, or give one to a crystal that really has none."], "caution": "Some of these results are doubtful; see the notes after them.", "structure": {"cell": {"a": 7.235, "b": 12.456, "c": 7.953, "beta": 107.68}, "sites": [["Rb", "2a", 0, 0, 0], ["Rb", "4g", 0, 0.3337, 0], ["Np", "2d", 0, 0.5, 0.5], ["Pu", "4h", 0, 0.1667, 0.5], ["S", "4i", 0.2313, 0, 0.695], ["S", "8j", 0.2317, 0.3334, 0.6963]], "relaxed_in": "r²SCAN+rVV10", "starting_structure": "a calculated one from the Alexandria database"}, "values": {"sites": {"Rb1": {"Vzz_1e21_V_per_m2": -5.7, "asymmetry": 0.01, "Vzz_axis": "at 46° to its shortest bond (to S)", "isotope": "87Rb", "quadrupole_coupling_size_MHz": 18.4, "highest_NQR_line_MHz": 9.2}, "Rb2": {"Vzz_1e21_V_per_m2": -5.81, "asymmetry": 0.02, "Vzz_axis": "at 46° to its shortest bond (to S)", "isotope": "87Rb", "quadrupole_coupling_size_MHz": 18.8, "highest_NQR_line_MHz": 9.38}, "Np": {"Vzz_1e21_V_per_m2": null}, "Pu": {"Vzz_1e21_V_per_m2": null}, "S1": {"Vzz_1e21_V_per_m2": -0.31, "asymmetry": 0.62, "isotope": "33S", "quadrupole_coupling_size_MHz": 0.527, "highest_NQR_line_MHz": 0.28}, "S2": {"Vzz_1e21_V_per_m2": -0.58, "asymmetry": 0.94, "isotope": "33S", "quadrupole_coupling_size_MHz": 0.979, "highest_NQR_line_MHz": 0.557}}}, "ground_state": {"method": "r²SCAN+rVV10", "program": "dft", "energy_above_hull_meV_per_atom": 0, "magnetic_order": "ferromagnetic", "kind_of_order_is_decided_in_this_method": false}, "notes_on_the_results": {"notes": ["In 10²¹ V/m², Vzz comes out as +17.0 (asymmetry 0.02) at Np and +13.6 (asymmetry 0.42) at Pu. That isn't given as a value, since the f shell may be partly filled, and this calculation can't be relied on for which of its orbitals are filled.", "Where the asymmetry is near 1, Vzz's sign and axis say little.", "The remaining notes are on the crystal's structure and ground state.", "The magnetic order is undecided, since an order that lay near or below parallel spins in rougher runs has no final run on this structure."]}, "run_times": {"this_property": ["r²SCAN+rVV10 single point with electric field gradients, with its SCF unconverged (24 atoms, 90 k-points, spin-polarised): 15 min on 16 vCPUs (Intel Xeon).", "r²SCAN+rVV10 single point with electric field gradients (24 atoms, 90 k-points, spin-polarised): 25 min on 32 vCPUs (Intel Xeon).", "Together these used 18 vCPU-hours."]}}